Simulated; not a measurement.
{"formula": "Ba2ScAlS5", "space_group": "Cmc2_1", "property": "electronic permittivity and Born charges", "method": {"name": "HSE06 perturbation theory, with the ions held, on the structure from r²SCAN+rVV10", "program": "dft", "known_error": "In our tests of HSE06 on 19 crystals without moments, the electronic permittivity was typically 2% from the measured one, and at worst 35% too low."}, "notes": ["The indices and the reflectance, at normal incidence, hold well below the gap and above the vibrations, and the polarisability is by Clausius and Mossotti's relation. A single permittivity is a mean over directions, and the single index and the reflectance follow from the mean electronic permittivity. The principal indices are listed lowest first, and the birefringence is their spread.", "Tensors have x along a and y in the plane of a and b, and a Born tensor is that of the atom at its site's listed position, with a row for each direction of the field. An element's sites are numbered in the structure's order.", "The structure's stability wasn't tested in HSE06.", "The remaining notes are on the crystal's structure and ground state.", "The gap in r²SCAN+rVV10 is typically 20 to 30% too narrow, by our tests."], "caution": "Some of these results are doubtful; see the notes after them.", "structure": {"cell": {"a": 3.941, "b": 17.802, "c": 12.74}, "sites": [["Ba", "4a", 0, 0.119, 0], ["Ba", "4a", 0, 0.1318, 0.3665], ["Sc", "4a", 0, 0.2084, 0.6605], ["Al", "4a", 0, 0.438, 0.2506], ["S", "4a", 0, 0.0507, 0.654], ["S", "4a", 0, 0.2945, 0.0309], ["S", "4a", 0, 0.3148, 0.3021], ["S", "4a", 0, 0.3452, 0.6802], ["S", "4a", 0, 0.4995, 0.4004]], "relaxed_in": "r²SCAN+rVV10", "starting_structure": "a calculated one from the Alexandria database"}, "values": {"electronic_permittivity": 4.9, "refractive_index": 2.21, "principal_refractive_indices": [2.178, 2.202, 2.263], "birefringence": 0.085, "reflectance_below_the_gap": 0.143, "electronic_polarisability_Å3_per_formula_unit": 30.2, "electronic_permittivity_tensor": [[5.12, 0, 0], [0, 4.85, 0], [0, 0, 4.74]], "born_charges_e": [{"site": "Ba1", "mean": 2.68, "tensor": [[2.45, 0, 0], [0, 2.62, 0.48], [0, 0.5, 2.97]]}, {"site": "Ba2", "mean": 2.77, "tensor": [[2.63, 0, 0], [0, 2.78, -0.24], [0, 0.04, 2.9]]}, {"site": "Sc", "mean": 3.34, "tensor": [[4.3, 0, 0], [0, 3.28, -0.17], [0, -0.18, 2.45]]}, {"site": "Al", "mean": 2.45, "tensor": [[2.88, 0, 0], [0, 2.38, 0.42], [0, 0.43, 2.09]]}, {"site": "S1", "mean": -2.01, "tensor": [[-2.59, 0, 0], [0, -2.05, -0.05], [0, 0.03, -1.4]]}, {"site": "S2", "mean": -2.47, "tensor": [[-3.27, 0, 0], [0, -1.57, 0.13], [0, 0.06, -2.57]]}, {"site": "S3", "mean": -2.22, "tensor": [[-2.44, 0, 0], [0, -2.11, -0.08], [0, -0.15, -2.1]]}, {"site": "S4", "mean": -2.4, "tensor": [[-2.05, 0, 0], [0, -2.78, -0.08], [0, -0.1, -2.38]]}, {"site": "S5", "mean": -2.14, "tensor": [[-1.92, 0, 0], [0, -2.55, -0.16], [0, -0.09, -1.96]]}]}, "ground_state": {"method": "r²SCAN+rVV10", "program": "dft", "energy_above_hull_meV_per_atom": 21, "magnetic_order": "none"}, "notes_on_the_results": {"notes": ["Those differ slightly, which adds to the error of any difference between the runs, and can by itself fail a check.", "The field's k-mesh was a little too coarse. So HSE06's response is corrected by two thirds of the change that r²SCAN shows from that mesh to a converged one, since HSE06's electronic permittivity changed by about that share in our tests. Uncorrected, the mean electronic permittivity is 4.82."]}, "run_times": {"this_property": ["HSE06 single point (18 atoms, 10 k-points): 18 s on 16 vCPUs (Intel Xeon).", "HSE06 DFPT permittivity and Born charges with their ground state (18 atoms, 10 k-points): 11 min on 16 vCPUs (Intel Xeon).", "r²SCAN DFPT permittivity and Born charges with their ground state (18 atoms, 10 k-points): 54 s on 16 vCPUs (Intel Xeon).", "r²SCAN DFPT permittivity and Born charges with their ground state (18 atoms, 40 k-points, further k-points of its own for the field's response): 29 s on 16 vCPUs (AMD EPYC).", "Together these used 3.4 vCPU-hours."]}}